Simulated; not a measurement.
{"formula": "Ba2MgReO6", "space_group": "Fm-3m", "property": "surface energy and work function", "of": {"face": "(1 1 1)", "termination": "half a plane of Mg, with BaO3 at 1.21 Å beneath it as cut"}, "method": {"name": "r²SCAN on a slab", "program": "dft", "known_error": "In our r²SCAN tests on four faces of Fe and Ni, work functions were 0.25 to 1.0 eV too low, and Fe's mean surface energy matched measurement; other magnets' are untested."}, "notes": ["The slab was started in the crystal's magnetic order, and no other was tried at the face.", "The surface stress is rough: in our test on one face of a metal, it went from 0.8 to 1.9 N/m with the mesh and the thickness.", "The moments are sizes, for each element's outermost atoms, however deep those lie. Each is within a sphere whose radius is about 0.4 of its atom's shortest bond, so a change in that bond at the face changes the value by that alone.", "The cut leaves half of one plane on each side, and a face that ends in a whole plane can have very different values.", "The cut breaks 21.2 Ba–O (2.86 Å) and 10.6 Mg–O (2.12 Å) bonds per nm², for the two new faces together.", "The slab is bare and stoichiometric. A learned potential (PET-OMat) chose its cut and starting positions, from which r²SCAN relaxed it. A reconstruction may have been missed, and no other thickness was tried.", "The values leave out spin–orbit coupling.", "The remaining notes are on the crystal's structure and ground state.", "Without a U, r²SCAN can turn an insulating oxide or halide with moments into a metal.", "The magnetic orders were compared without spin–orbit coupling, which is strong on Re, and can change which is lowest.", "r²SCAN can give a metal moments that are too large, or that the real one lacks, and can choose the wrong order."], "caution": "The crystal's structure or ground state is in some doubt; see the notes after the results.", "structure": {"cell": {"a": 8.084}, "sites": [["Ba", "8c", 0.25, 0.25, 0.25], ["Mg", "4a", 0, 0, 0], ["Re", "4b", 0.5, 0.5, 0.5], ["O", "24e", 0.2616, 0, 0]], "relaxed_in": "r²SCAN", "starting_structure": "a measured one from the Crystallography Open Database", "slab": {"atoms": 60, "thickness_A": 14.0, "surface_cell": {"a": 5.72, "b": 9.9, "gamma": 90.0}}}, "values": {"surface_energy_J_per_m2": 1.15, "work_function_eV": 1.82, "tensile_surface_stress_averaged_over_directions_N_per_m": -1.1, "outer_atoms_move_out_from_slab_middle_A": {"Mg": -0.48}, "moment_within_spheres_of_topmost_atoms_μB": {"Re": 0.37}, "their_moment_within_spheres_in_the_crystal_μB": {"Re": 0.47}}, "ground_state": {"method": "r²SCAN", "program": "dft", "energy_above_hull_meV_per_atom": 0, "magnetic_order": "ferromagnetic"}, "notes_on_the_results": {"notes": ["Another cut of this face gives 1.17 J/m², as the mean of its two sides.", "The remaining notes are on the crystal's structure and ground state.", "The Re ions lie on a symmetry axis and, by a rough count from the net moment, may have their d level partly filled. Uniform strains that split it led to no clearly lower state, but no run started from a Jahn–Teller distortion that alternates from ion to ion. So r²SCAN could have missed a gap that needs such a distortion, or an order of the orbitals or charges."]}, "run_times": {"this_property": ["The learned potential PET-OMat, first guess at the structure, which DFT may not use (10 atoms): 10 s on 4 vCPUs (AMD EPYC).", "The learned potential PET-OMat, screening and relaxations of candidate slabs, 3 runs (at most 96 atoms): from 63 s (1 face) to 3.5 min (7 faces) on 16 vCPUs, summing to 7.2 min.", "r²SCAN relaxation in a fixed cell, 5 runs (spin-polarised, cell with vacuum): from 44 s (30 atoms, 49 k-points, 7 steps) to 2.8 min (60 atoms, 28 k-points, 9 steps) on 16 vCPUs (AMD EPYC), summing to 7.3 min.", "r²SCAN single point, 8 runs (spin-polarised): from 37 s (10 atoms, 1,700 k-points) to 2.3 min (20 atoms, 840 k-points) on 16 vCPUs (AMD EPYC), summing to 10 min.", "r²SCAN single point (10 atoms, 1,400 k-points, spin-polarised): 2.1 min on 4 vCPUs (AMD EPYC).", "Together these used 6.8 vCPU-hours.", "These runs were for 5 cuts of its faces together."]}}